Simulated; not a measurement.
{"formula": "MgAl5", "space_group": "P-6m2", "property": "optical response and colour of a metal", "method": {"name": "r²SCAN", "program": "dft", "known_error": "In our tests on 21 metals, its reflectance near 633 nm missed the measured one by 4 percentage points in the median, but by 19 to 28 in copper, TiN and AuAl₂, and in an earlier test by 38 in VN."}, "notes": ["The spectrum is that of independent particles, without local fields or spin–orbit coupling. The free electrons' damping isn't calculated, but taken as 0.1 eV. The transitions between bands are smeared by 0.1 eV, and their lifetimes, which would smooth peaks and dips, are left out.", "A reflectance is a flat surface's at normal incidence, and the colour is that of its mirror reflection in daylight. They and ε are means over polarisations. The film is free-standing and has that mean ε, and the sunlight is AM1.5G. The sphere is far smaller than the wavelength, and a value for a range is a mean over photon energy.", "The lowest plasmon is taken as the first energy at which ε₁ rises through zero with an ε₂ under 2, or under 5 if that zero is sharp. The strongest peak of energy loss can lie far higher. Over 8 eV ε₁ often grazes zero, so the plasmon can be many eV wide, and another zero could have counted. Its energy hasn't been tested against measurement."], "caution": "The crystal's structure or ground state is in some doubt; see the notes after the results.", "values": {"unscreened_plasma_energy_of_free_electrons_eV": 9.57, "least_unscreened_plasma_energy_over_polarisations_eV": 9.34, "polarisation_of_plasmon_and_onset": "none, as they are those of the mean ε", "lowest_plasmon_eV": 15.1, "interband_onset_eV": null, "reflectance_percent": {"450 nm": 93, "550 nm": 93, "633 nm": 92, "650 nm": 92}, "permittivity_at_633_nm": {"ε1": -56, "ε2": 18}, "interband_ε2": {"0.5 eV": 256, "0.75 eV": 129, "1 eV": 87, "1.25 eV": 73, "1.5 eV": 35, "2 eV": 16, "3 eV": 4.2, "5 eV": 0.91}, "plasmonic_quality_−ε1/ε2_at_633_nm": 3.1, "colour_CIELAB": {"L*": 97, "a*": 0, "b*": 0, "C*": 0}, "sunlight_absorbed_by_an_opaque_piece_percent": 8, "daylight_through_a_10_nm_film_percent": 9, "width_of_hyperbolic_range_eV": 0.0, "absorption_of_a_small_sphere_in_water_um2_per_um3": {"400 to 700 nm": 2.0, "700 to 1350 nm": 0.6}, "mean_interband_ε2_from_800_to_2500_nm": 103}, "structure": {"cell": {"a": 2.886, "c": 14.039}, "sites": [["Mg", "1a", 0, 0, 0], ["Al", "1d", "1/3", "2/3", 0.5], ["Al", "2g", 0, 0, 0.338], ["Al", "2h", "1/3", "2/3", 0.1759]], "relaxed_in": "r²SCAN", "starting_structure": "a calculated one from the Alexandria database"}, "ground_state": {"method": "r²SCAN", "program": "dft", "energy_above_hull_meV_per_atom": 66, "magnetic_order": "none"}, "notes_on_the_results": {"notes": ["The free electrons' plasma energy is 9.57 eV (9.7 across c and 9.3 along c). With the transitions between bands, the lowest plasmon lies at 15.10 eV, where the mean ε₁ rises through zero and ε₂, with the free electrons' part, is 0.04.", "The mean ε₂ of the transitions between bands is already over 1 at 0.3 eV, the lowest energy that is looked at, so no onset is given. A clear window, in which it stays under 1 just above the plasmon, is looked for only where the plasmon lies under 5 eV.", "The absorption of a small sphere of it in water has no strong, clear peak between 0.5 and 5 eV, but rises to 23 μm² per μm³ by 5 eV. The sphere's plasmon needs ε₁ near −3.5 and a small ε₂.", "The remaining notes are on the crystal's structure and ground state.", "Another structure of this formula, one built by analogy in space group Amm2, lies 8 meV per atom below the crystal."]}, "run_times": {"this_property": ["r²SCAN single point with independent-particle optics (6 atoms, 675 k-points, 47 bands, k·p interpolation between the k-points): 50 s on 4 vCPUs (Intel Xeon)."]}}